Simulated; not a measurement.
{"formula": "CuGaTe2", "space_group": "I-42d", "property": "core-level binding energy in X-ray photoemission", "of": {"line": "Ga 2p3/2"}, "method": {"name": "HSE06 without the valence electrons' spin–orbit coupling, with a core electron taken out of one atom in a supercell of 64 atoms, and the valence electrons relaxed (ΔSCF)", "program": "dft", "known_error": "In our tests without moments, this calculation in HSE06 put 15 measured lines of elements past Ti too low by 0.4 to 2.8 eV, so only differences between one element's crystals should be set against measurements."}, "notes": ["The hole leaves the supercell charged. The DFT code adds 0.15 eV for its periodic images, with the electrons' permittivity of 11.5 that it gives in r²SCAN.", "Counted from the valence band's top, an energy tells as much of that top as of the atom's charge, and a spectrum that is counted from the Fermi level would lie higher.", "If the valence band's top is mainly of the p states of Te, spin–orbit coupling would raise it, and the energy with it, by tenths of an eV.", "The energies are the calculation's own, with no measured line to set their scale. In the supercell, the DFT code's search for a lower state of the electrons was off. Satellites, vibrations and surfaces are left out.", "The remaining notes are on the crystal's structure and ground state.", "r²SCAN+rVV10 puts Cu's and Ag's filled d levels too high, so such a compound's gap is typically 0.6 to 1.1 eV too narrow, and can close.", "With spin–orbit coupling a gap in r²SCAN+rVV10 is usually too narrow, so it needn't be nearer the real one than the gap without."], "caution": "The crystal's structure or ground state is in some doubt; see the notes after the results.", "values": {"binding_energy_from_the_valence_band_top_eV": 1114.34, "counted_from": "the valence band's top"}, "structure": {"cell": {"a": 5.998, "c": 11.964}, "sites": [["Cu", "4a", 0, 0, 0], ["Ga", "4b", 0, 0, 0.5], ["Te", "8d", 0.2383, 0.25, 0.125]], "relaxed_in": "r²SCAN+rVV10", "starting_structure": "a calculated one from the Materials Project"}, "ground_state": {"method": "r²SCAN+rVV10", "program": "dft", "energy_above_hull_meV_per_atom": 0, "magnetic_order": "none"}, "notes_on_the_results": {"notes": ["The same calculation in plain r²SCAN gives 1120.03 eV. Part of that difference is the core's own, and alike in all of the element's crystals.", "The remaining notes are on the crystal's structure and ground state.", "Learned potentials relaxed some other structures of this formula and put them higher, and DFT didn't calculate them, so one may still be lower."]}, "run_times": {"this_property": ["HSE06 single point (8 atoms, 72 k-points): 35 s on 16 vCPUs (AMD EPYC).", "r²SCAN DFPT permittivity and Born charges with their ground state (8 atoms, 147 k-points, 147-point k-mesh for the density and further k-points of its own for the field's response): 58 s on 16 vCPUs (Intel Xeon).", "pydefect, image-charge correction: 2 s on 4 vCPUs (AMD EPYC).", "HSE06 ΔSCF core-level binding energy from a ground state and a spin-polarised core-hole run (64 atoms, 9 k-points): 60 min on 32 vCPUs (Intel Xeon).", "r²SCAN+rVV10 single point (8 atoms, 72 k-points): 5 s on 4 vCPUs (AMD EPYC).", "r²SCAN single point (8 atoms, 72 k-points): 8 s on 4 vCPUs (AMD EPYC).", "r²SCAN ΔSCF core-level binding energy from a ground state and a spin-polarised core-hole run (64 atoms, 9 k-points): 3.6 min on 16 vCPUs (AMD EPYC).", "Together these used 34 vCPU-hours."]}}